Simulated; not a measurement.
{"formula": "FrKNaBi", "space_group": "P-3m1", "property": "spin–orbit splittings at the band edges", "method": {"name": "r²SCAN with spin–orbit coupling", "program": "dft", "known_error": "In our tests on 11 semiconductors with no atom heavier than tellurium, r²SCAN's split-off energies were typically 5% under the measured ones (in Carrier and Wei, arXiv:cond-mat/0403409), while its gaps are usually too narrow, and its spin splittings have had only one test against measurement (Sakano et al., arXiv:1205.3005)."}, "notes": ["The bands, and so the gap, were made self-consistent with spin–orbit coupling, with no atom moved.", "The remaining notes are on the crystal's structure and ground state.", "Nearly all the compounds of Fr from which the hull is built are copies of like elements' compounds, so a missing competing phase is likelier than usual.", "Without spin–orbit coupling, the gap in r²SCAN+rVV10 of a compound of Pb, Bi or Po can be far wider than the real one, as it is in PbTe and Bi₂Te₃.", "With spin–orbit coupling a gap in r²SCAN+rVV10 is usually too narrow, so it needn't be nearer the real one than the gap without."], "values": {"r²SCAN_gap_without_the_coupling_eV": 0.31, "r²SCAN_gap_with_the_coupling_eV": 0.0}, "structure": {"cell": {"a": 5.763, "c": 12.229}, "sites": [["Fr", "2d", "1/3", "2/3", 0.0976], ["K", "2d", "1/3", "2/3", 0.4212], ["Na", "2c", 0, 0, 0.2862], ["Bi", "2d", "1/3", "2/3", 0.724]], "relaxed_in": "r²SCAN+rVV10", "starting_structure": "a guess, made by putting other elements into another crystal's structure, with its cell estimated from like compounds, by learned potentials and a fit to DFT's volumes"}, "ground_state": {"method": "r²SCAN+rVV10", "program": "dft", "energy_above_hull_meV_per_atom": 11, "magnetic_order": "none"}, "notes_on_the_results": {"notes": ["With the coupling any gap is under 0.05 eV in this functional, so there are no band edges to tell of."]}, "run_times": {"this_property": ["r²SCAN single point, 2 runs (8 atoms): 9 s (144 k-points) and 11 s (36 k-points) on 4 vCPUs.", "r²SCAN single point with band energies, 2 runs (8 atoms, 72 k-points): 6 s (bands at 3 k-points) and 16 s (bands at 68 k-points) on 4 vCPUs (AMD EPYC).", "r²SCAN+SOC single point with band energies (8 atoms, 75 k-points, with a search for the band edges over many further k-points): 6.8 min on 16 vCPUs (Intel Xeon).", "Together these used 1.9 vCPU-hours."]}}